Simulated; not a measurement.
{"formula": "La2CoInGa", "space_group": "P4/mmm", "property": "orbital make-up of the electronic states", "method": {"name": "r²SCAN, with Löwdin's projections of the states", "program": "our DFT code", "known_error": "In our tests on 61 crystals, our DFT code and VASP agreed within 0.05 eV on a centre and 1 point on a share nine times in ten, but another choice of orbitals often changes a share by 10 to 60% of itself, and typically moves a centre by 0.1 eV, or by 0.3 for an early metal's d and 0.7 for a metal's p."}, "notes": ["Our DFT code projects the states on free atoms' orbitals, made orthogonal by Löwdin's method, and our own script averages over energy, so counts and shares are approximate.", "A shell's centre is the mean energy of the middle 80% of its filled states, over all its element's atoms, and its marks are the means around their 10% and 90% points. Its count includes its share of the bonds, so a formally empty shell has one too.", "Energies are from the Fermi level, and states are counted down to −12 eV, or −17 for La 5d, In 5s, In 5p, Ga 4s and Ga 4p. A shell may have gaps between its marks, so its centre is a mean and needn't be a level. Weight in a distant band can pull a mark far out, and the centre too.", "Densities of states are of both spins, and are converged to about 5%, except beside narrow peaks and in dips. Those at the Fermi level are averaged over about 0.1 eV, so beside a steep edge they take in its tail.", "The rest of the states lies in shells that aren't named, such as most elements' outer s, or in no orbital, as between the atoms. Most metals' empty p shells aren't projected on, so their neighbours' counts and shares take in part of that weight.", "The d shell of La is wide enough to take in part of the neighbours' states, so its weight in the filled states and at the Fermi level can be too high.", "The f shell of La is empty in the free atom, so its count is mixed in from other states, and its weight in the filled states and at the Fermi level depends much on the projection.", "These states are calculated without spin–orbit coupling, which would split In 5p.", "The remaining notes are on the crystal's structure and ground state.", "r²SCAN puts the magnetic metals Cr, Fe and Co too low in energy beside many of their compounds, so one that has been made can seem unstable, most of all where that element is among its competing phases."], "values": {"filled_shells": {"La 5d": {"electrons_per_atom": 2.2, "centre_eV": -2.19, "lower_mark_eV": -5.4, "upper_mark_eV": -0.4}, "La 4f": {"electrons_per_atom": 0.2, "centre_eV": -1.4, "lower_mark_eV": -2.8, "upper_mark_eV": -0.3}, "Co 3d": {"electrons_per_atom": 8.0, "centre_eV": -2.0, "lower_mark_eV": -2.7, "upper_mark_eV": -0.9}, "In 5s": {"electrons_per_atom": 1.3, "centre_eV": -5.09, "lower_mark_eV": -5.9, "upper_mark_eV": -3.4}, "In 5p": {"electrons_per_atom": 2.0, "centre_eV": -1.11, "lower_mark_eV": -3.8, "upper_mark_eV": -0.2}, "Ga 4s": {"electrons_per_atom": 1.2, "centre_eV": -6.36, "lower_mark_eV": -7.1, "upper_mark_eV": -3.8}, "Ga 4p": {"electrons_per_atom": 2.1, "centre_eV": -2.08, "lower_mark_eV": -4.2, "upper_mark_eV": -0.5}}, "states_at_the_fermi_level_per_eV_per_atom": 0.54, "mean_states_per_eV_per_atom_in_ranges_from_the_fermi_level": {"−1.5 to 0 eV": 0.81, "−0.3 to 0 eV": 0.56, "0 to 0.3 eV": 0.73, "0 to 1.5 eV": 0.69}, "shares_at_the_fermi_level_percent": {"La 5d": 37, "In 5p": 27, "Co 3d": 12, "Ga 4p": 11, "La 4f": 5, "Ga 4s": 1, "In 5s": 1, "the rest": 6}, "states_at_the_fermi_level_per_eV_per_atom_of_its_element": {"La 5d": 0.5, "La 4f": 0.066, "Co 3d": 0.31, "In 5s": 0.034, "In 5p": 0.72, "Ga 4s": 0.037, "Ga 4p": 0.29}}, "structure": {"cell": {"a": 5.246, "c": 4.67}, "sites": [["La", "2e", 0, 0.5, 0.5], ["Co", "1b", 0, 0, 0.5], ["In", "1c", 0.5, 0.5, 0], ["Ga", "1a", 0, 0, 0]], "relaxed_in": "r²SCAN", "starting_structure": "a calculated one from the Alexandria database"}, "ground_state": {"method": "r²SCAN", "program": "our DFT code", "energy_above_hull_meV_per_atom": 134, "magnetic_order": "none"}, "notes_on_the_results": {"notes": ["Within 1.5 eV of the Fermi level the density of states, per eV and atom and averaged over about 0.1 eV, is highest (1.10) at −0.45 eV. It stays above half of that from −2.98 to −0.12 eV, which reaches beyond those 1.5 eV. Within 1.5 eV of the Fermi level it is lowest (0.51) at −0.05 eV."]}, "run_times": {"this_property": ["Our DFT code, r²SCAN single point with density of states (5 atoms, 392 k-points, 2,366-point k-mesh for the density of states): 85 s on 4 vCPUs (Intel Xeon)."]}}